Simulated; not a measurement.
{"film": "amorphous In–Ga–Zn oxide (In:Ga:Zn = 1:3:2)", "defect": "one N in place of an O", "series": "N atoms in place of O in amorphous In–Ga–Zn oxide (In:Ga:Zn = 1:3:2), from site to site", "method": "Plane-wave PAW DFT in our DFT code, at the one k-point (¼, ¼, ¼) and at the film's own fixed lattice. r²SCAN found the structures, with the middle of a smooth cutoff at 330 eV in the searches and then at 540 eV. HSE06, DD-PBE0 and HISS are single points at those structures, at 510 eV. DD-PBE0 has 1/ε∞ = 0.294 of exact exchange, by the film's calculated ε∞, and HISS is a double range-separated hybrid. An even number of electrons was relaxed without spin, and then tested for a lower magnetic state in r²SCAN, but not in the hybrids. \"HSE06, relaxed\" is no single point, but has each structure converged again in HSE06. At each charge DFT relaxed starting structures about the site. Where a first round of those gave a form of the wanted sort, with an even number of electrons, a learned potential proposed more. The lowest form of that sort was taken, which needn't be the lowest in the cell. Where hops were searched, it then settled, step by step, into any lower minimum that it reaches with its charge kept, either over less than 0.2 eV or, if that minimum is no hop away, by a way no higher than its lowest hop. The film wasn't annealed about it. At −1 it's the ion N³⁻ at the chosen O's site, or within 2.5 Å of it. At 0 that N has one hole, and at +1 it's bonded to a neighbouring O, wherever the two then lie. A lone N with two holes, or one that is bonded to several O, wasn't searched. A single hole counts as trapped if two atoms have at least 0.45 of its spin in r²SCAN, by Hirshfeld's moments. r²SCAN tends to spread a hole, and to distort the film too little about it. It may find none where a hybrid would, and the hybrids' single points may bind one too weakly. That, or a missed form, would make the correlation energy U too low. A formation energy has the Fermi level at the same method's conduction edge, counts N from ½N₂ and O from ½O₂ at rest, and has Kumagai and Oba's correction for a charge's images. A level (q/q′) is the Fermi level at which those charges' lowest forms tie. Unless they say otherwise, levels are counted from the same method's conduction edge in the perfect cell, with its atoms at rest, so a positive one is in the band. The valence edge is that cell's highest filled level, and a level under it means that the holes would rather be in the band. Two charges' forms may lie at different places, and what is calculated from both then includes the energy of that move. The edges are from a 2×2×2 mesh through Γ. Electrons that spread over more than a quarter of the atoms are the band's, and give no value. Atoms' charges and spins, lengths and harmonic wavenumbers are r²SCAN's, the last with all but the defect's own atoms held. A free energy adds the ideal gases, those atoms' modes and an O₂'s spin states, less the chosen O's three modes for each O of the film that those atoms include or replace, and no other change in the film's vibrations or edges. To see whether the glass itself had relaxed, each of r²SCAN's forms was undone and relaxed, which can miss a gain. A form one hop away wasn't, and may include one. It's the end of a hop that was recorded, and others may end lower. In, Ga and Zn count as bonded to O, F or N within 2.65, 2.35 and 2.5 Å, and to Cl within 0.35 more. Two anions are bonded within 2.1 Å, or 2.3 with Cl. A metal's count of O leaves out an added O₂. Its bond to O is broken or made if it passes that length by 0.15 Å on both sides. Coordinates are in Å from the middle of the defect's anions, or from the O that has most of a lone hole, as are a form's distances to the chosen site and to other forms. The film's change leaves out any atom that is added or taken out, with its bonds.", "film's_making": "The film is modelled by 8 cubic, periodic and stoichiometric cells of 168 atoms, with no surface and no hydrogen of their own. A learned potential cooled each from a melt, at 10 K/ps from 1,900 to 700 K, at no pressure. r²SCAN relaxed the cells to zero pressure, though a cube keeps a shear stress of about 1 GPa, and aged them: it put a vacancy (neutral, and +2) or a proton at each O, or a hydride beside each metal atom, relaxed, undid that and relaxed again, and kept any form that was over 0.04 eV lower with no O–O or metal–metal bond. A wider search can still find lower ones. A sputtered or ALD film isn't made so, and its structure may differ.", "known_errors": "At 30 sites of ten such defects in three compositions, r²SCAN's search was repeated with up to twice the starts and other random shakes. Of their 55 forms, 51 kept their energy within 0.05 eV. The other four differed by 0.3 to 0.5 eV (20 to 35% of r²SCAN's mean gap), two each way, so a search can miss a lower form. In cells four times as large, relaxed again in r²SCAN at the lower cutoff and with no new search, 55 formation energies moved by 0.13 eV, and 39 levels by 0.12 (root mean squares; both about 9% of that gap). Those of charged added O, of two holes and of two trapped electrons moved by up to 0.5. At the same structures, 16 r²SCAN levels differed in VASP by 0.04 eV, and 47 formation energies by 0.08 (root mean squares; 3 and 6% of that gap). From each method's conduction edge, 27 two-electron levels of added O, and of N, F or Cl in an O's place, lay on average 0.60 eV higher in r²SCAN than in the RPA with G₀W₀'s edge, and 0.42 higher in HSE06 (20 and 14% of G₀W₀'s gap). DD-PBE0's and HISS's differed from the RPA's by 2 and 4% of it (root mean squares).", "lab_check": "No energy or level of this defect in an amorphous film was compared with a measurement, so those and their trends with composition are unchecked. In crystals, the enthalpies of making Zn₃N₂, GaN and InN from their metals' oxides and N₂, with O₂ given off, were compared with measured ones, at 298 K and with r²SCAN's harmonic modes. HSE06's were 8% too low (0.39 eV for each N; a root mean square), which misses our bar of 0.2 eV, DD-PBE0's 8%, r²SCAN's 6% and HISS's 3%. HSE06's changes between metals were off by 22% of the measured changes, within our bar of 50%. In crystalline ZnO, the (0/−1) level's depth under the conduction edge was compared with a measured optical threshold. HSE06's was 45% too shallow (0.95 eV), which misses our bar of 0.3 eV, r²SCAN's 72%, DD-PBE0's 30% and HISS's 27%, though a threshold can overstate a level's depth. There HSE06 puts most of the neutral form's hole on N, as is observed. The level's change between oxides is unchecked. HSE06's gap of amorphous InGaZnO₄ is 21% under measured ones, and DD-PBE0's and HISS's are 8 to 9% over.", "cell": {"atoms": "In12 Ga36 Zn24 O96", "side_Å": 12.93, "film's_density_g/cm³": 5.48}, "site": "cell 7, site 80 (In2Ga), an O that was chosen at random, apart from its cell's others", "that_O_in_the_perfect_film": {"its_metals_(and_how_many_O_each_has)": "Ga at 1.87 Å (4 O), In at 2.07 Å (6 O), In at 2.07 Å (5 O)", "Bader_charge_e": -1.31, "electron's_potential_energy_over_the_mean_at_O_eV": 0.33, "atoms_within_3.5_Å_of_it_xyz": "O 0.00 0.00 0.00; Ga 0.05 -0.86 1.65; In 0.28 -1.66 -1.21; In -0.16 2.03 -0.41; O 0.78 -2.42 0.86; O -1.70 -1.12 2.08; O 1.45 2.00 -1.75; O 0.96 0.11 2.90; O -1.47 2.43 1.14; O -0.36 -0.40 -3.04; O 2.20 -1.19 -2.06; O -1.55 2.04 -2.04; Zn 1.34 0.57 -3.05; Ga -2.01 0.40 -2.70; O 3.20 1.00 0.72; O 1.16 3.12 1.01"}, "cell's_gap_eV": {"r²SCAN": 1.64, "HSE06": 2.83, "DD-PBE0": 3.98, "HISS": 3.75, "HSE06, relaxed": 2.88}, "calculated_static_permittivity_in_the_correction": 11.3, "charges": [{"charge": "+1", "starting_structures": "33", "it_is": "N bonded to an O", "bonds": ["O–N at 1.591 Å"], "its_anions": [{"atom": "O", "its_metals_(and_how_many_O_each_has)": "Ga at 1.96 Å (3 O), In at 2.34 Å (6 O)", "Bader_charge_e": -0.91}, {"atom": "N", "its_metals_(and_how_many_O_each_has)": "Ga at 1.93 Å (3 O), In at 2.17 Å (4 O), In at 2.18 Å (5 O)", "Bader_charge_e": -0.95}], "from_the_chosen_site_Å": 1.33, "film's_change": {"furthest_move": "O by 0.90 Å", "move_over_0.5_Å": "2 O", "bonds_made": "1 In–O and 1 Zn–O"}, "atoms_within_3.5_Å_xyz": "O -0.55 -0.29 0.50; N 0.55 0.29 -0.50; Ga 1.31 -0.64 1.01; In 1.05 -1.25 -1.95; In 0.62 2.38 -1.08; O 1.86 -2.09 0.05; In -1.89 1.11 1.82; O -0.75 2.89 0.47; O 1.86 0.27 2.41; Ga -2.91 -0.45 -1.01; O -3.00 0.98 0.10; O -2.05 -0.41 -2.60; O -0.36 -2.71 -2.04; In -2.00 -2.34 1.58; O -0.30 1.90 2.92", "its_own_atoms'_wavenumbers_cm⁻¹": [736, 625, 459, 377, 288, 238], "formation_energy_eV": {"r²SCAN": 6.27, "HSE06": 6.56, "DD-PBE0": 7.14, "HISS": 7.4, "HSE06, relaxed": 6.57}, "of_which_the_images'_correction_in_r²SCAN_eV": 0.13, "to_add_for_a_free_energy_eV": {"against": "1 bar of N₂ and 0.2 bar of O₂"}}, {"charge": "0", "starting_structures": "6, of which 1 shared their charge with a band, or had no bond to hold it", "its_anions": [{"atom": "N", "its_metals_(and_how_many_O_each_has)": "Ga at 1.92 Å (3 O), In at 2.12 Å (4 O), In at 2.12 Å (5 O)", "Bader_charge_e": -1.14, "spin": 0.82}], "atoms_with_at_least_0.1_of_the_hole's_spin": [{"atom": "N", "its_metals_(and_how_many_O_each_has)": "Ga at 1.92 Å (3 O), In at 2.12 Å (4 O), In at 2.12 Å (5 O)", "Bader_charge_e": -1.14, "spin": 0.82, "is_the_defect's_own_atom": true}], "from_the_chosen_site_Å": 0.07, "film's_change": {"furthest_move": "O by 0.25 Å"}, "atoms_within_3.5_Å_xyz": "N 0.00 0.00 0.00; Ga 0.03 -0.96 1.67; In -0.22 2.05 -0.48; In 0.23 -1.70 -1.25; O 0.75 -2.51 0.83; O -1.79 -1.12 1.84; O 1.41 1.98 -1.80; O -1.57 2.47 1.06; O 0.84 -0.09 3.02; O -0.37 -0.44 -3.14; O 2.18 -1.23 -2.07; O -1.58 2.00 -2.13; O 3.12 0.96 0.70; Zn 1.32 0.54 -3.08; O 1.10 3.11 0.96; Ga -2.01 0.36 -2.79", "formation_energy_eV": {"r²SCAN": 4.58, "HSE06": 4.62, "DD-PBE0": 4.62, "HISS": 4.69, "HSE06, relaxed": 4.62}}, {"charge": "−1", "starting_structures": "24", "it_is": "a nitride ion", "its_anions": [{"atom": "N", "its_metals_(and_how_many_O_each_has)": "Ga at 1.86 Å (3 O), In at 2.04 Å (4 O), In at 2.06 Å (4 O)", "Bader_charge_e": -1.56}], "from_the_chosen_site_Å": 0.51, "film's_change": {"furthest_move": "O by 0.90 Å", "move_over_0.5_Å": "1 O", "bonds_broken": "1 In–O", "bonds_made": "2 In–O and 1 Zn–O"}, "atoms_within_3.5_Å_xyz": "N 0.00 0.00 0.00; Ga 0.51 -0.74 1.62; In 0.72 -1.47 -1.22; In 0.30 1.97 -0.53; O 1.28 -2.35 0.87; O -0.94 2.63 1.01; O -0.92 -1.24 2.75; O 1.48 0.39 2.76; O -1.03 2.12 -2.26; O -2.54 -0.68 -1.93; Ga -1.49 0.48 -2.89; O 0.13 -0.33 -3.31; O 1.94 2.00 -1.87; O -0.69 -2.90 -1.57; Ga -3.29 -0.79 -0.29; O -3.25 0.45 1.04", "its_own_atoms'_wavenumbers_cm⁻¹": [752, 634, 278], "highest_filled_Kohn–Sham_level,_where_it's_over_the_valence_edge_and_lies_at_the_defect,_from_the_conduction_edge_eV": {"r²SCAN": -0.77, "HSE06": -1.64, "DD-PBE0": -2.71, "HISS": -2.38, "HSE06, relaxed": -1.63}, "formation_energy_eV": {"r²SCAN": 4.18, "HSE06": 4.0, "DD-PBE0": 3.59, "HISS": 3.96, "HSE06, relaxed": 3.97}, "of_which_the_images'_correction_in_r²SCAN_eV": 0.1, "to_add_for_a_free_energy_eV": {"against": "1 bar of N₂ and 0.2 bar of O₂", "100 °C": -0.05}}], "between_the_charges'_forms_in_r²SCAN_Å": {"+1 and 0": 1.3, "+1 and −1": 0.9, "0 and −1": 0.5}, "levels_from_the_conduction_edge_eV": {"(+1/−1)": {"r²SCAN": -1.04, "HSE06": -1.28, "DD-PBE0": -1.77, "HISS": -1.72, "HSE06, relaxed": -1.3}, "(+1/0)": {"r²SCAN": -1.69, "HSE06": -1.94, "DD-PBE0": -2.52, "HISS": -2.71, "HSE06, relaxed": -1.95}, "(0/−1)": {"r²SCAN": -0.4, "HSE06": -0.62, "DD-PBE0": -1.03, "HISS": -0.73, "HSE06, relaxed": -0.65}}, "those_levels_over_the_valence_edge_eV": {"(+1/−1)": {"r²SCAN": 0.6, "HSE06": 1.56, "DD-PBE0": 2.2, "HISS": 2.03, "HSE06, relaxed": 1.58}, "(+1/0)": {"r²SCAN": -0.05, "HSE06": 0.9, "DD-PBE0": 1.46, "HISS": 1.04, "HSE06, relaxed": 0.93}, "(0/−1)": {"r²SCAN": 1.24, "HSE06": 2.21, "DD-PBE0": 2.95, "HISS": 3.02, "HSE06, relaxed": 2.23}}, "correlation_energy_U,_the_second_electron's_level_less_the_first's_eV": {"r²SCAN": 1.29, "HSE06": 1.31, "DD-PBE0": 1.49, "HISS": 1.98, "HSE06, relaxed": 1.3}, "stablest_of_these_charges_at_the_conduction_edge,_before_any_hop": {"r²SCAN": "−1", "HSE06": "−1", "DD-PBE0": "−1", "HISS": "−1", "HSE06, relaxed": "−1"}, "those_methods_agree_on_it": true, "formation_energy_of_this_site's_bare_vacancy,_before_any_settling_elsewhere,_by_charge_eV": {"+2": {"r²SCAN": 4.27, "HSE06": 4.67, "DD-PBE0": 5.71, "HISS": 5.87, "HSE06, relaxed": 4.74}, "0": {"r²SCAN": 3.35, "HSE06": 3.12, "DD-PBE0": 3.21, "HISS": 3.55, "HSE06, relaxed": 3.12}}, "energy_of_filling_it_from_½N₂,_with_electrons_at_the_conduction_edge_eV": {"from charge 0 to −1": {"r²SCAN": 0.84, "HSE06": 0.87, "DD-PBE0": 0.39, "HISS": 0.41, "HSE06, relaxed": 0.85}, "from charge +2 to −1": {"r²SCAN": -0.08, "HSE06": -0.68, "DD-PBE0": -2.12, "HISS": -1.91, "HSE06, relaxed": -0.77}}, "notes": ["In r²SCAN the level (+1/0) is under the valence edge, so that charge's holes would rather be in the band."], "note_on_the_runs": "A run of rough relaxations has up to four, with the time of all and the steps of the longest.", "run_times": ["rough r²SCAN relaxations of a search, in our DFT code, 25 runs (168 atoms): 89 to 2,159 s each on 4 vCPUs (AMD EPYC, Intel Xeon).", "relaxations with a learned potential, and not DFT, 2 runs (168 atoms): 4 to 6 s each on one shared H100.", "r²SCAN relaxation and single point, in our DFT code, 3 runs (168 atoms): 190 to 943 s each on 8 vCPUs (AMD EPYC, Intel Xeon).", "single points in HSE06, DD-PBE0, HISS, with the search for lower states, in our DFT code, 3 runs (168 atoms): 52 to 94 s each on one H100.", "HSE06 relaxation and single point, in our DFT code, 3 runs (168 atoms): 27 to 68 s each on one H100.", "r²SCAN force constants by finite differences, in our DFT code, 3 runs (168 atoms): 271 to 1,241 s each on 8 vCPUs (AMD EPYC, Intel Xeon).", "the molecule N₂ in each method, with its modes, in our DFT code (2 atoms): 301 s on 8 vCPUs (Intel Xeon).", "the molecule O₂ in each method, in our DFT code (2 atoms): 68 s on one H200.", "rough r²SCAN relaxations of a search, in our DFT code (168 atoms): 10 s on one H200.", "r²SCAN relaxation and single point, in our DFT code (168 atoms): 14 s on one H200.", "single points in HSE06, DD-PBE0, HISS, with the search for lower states, in our DFT code (168 atoms): 38 s on one H200.", "HSE06 relaxation and single point, in our DFT code (168 atoms): 30 s on one H200.", "single points in r²SCAN, HSE06, DD-PBE0, HISS, with the search for lower states, in our DFT code (168 atoms): 137 s on one H200.", "single points in HSE06, with the search for lower states, in our DFT code (168 atoms): 41 s on one H200."]}